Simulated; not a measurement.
{"formula": "NaCeIn2Cl6", "space_group": "C2/m", "property": "band gap", "method": {"name": "HSE06, without phonons or spin–orbit coupling", "program": "dft", "known_error": "We have no test on such magnets, and in our tests on 44 magnetic insulators of 3d metals HSE06 missed the measured gap by 0.7 eV on average."}, "notes": ["The least direct gap is taken within one spin.", "HSE06 with spin–orbit coupling isn't set up here for magnets.", "Spin–orbit coupling, which is left out, splits a partly filled f shell, and may change this gap markedly.", "Coordinates of k are in the reciprocal axes of the conventional cell.", "The remaining notes are on the crystal's structure and ground state.", "r²SCAN+U can choose the wrong magnetic order, or give one to a crystal that really has none."], "caution": "The crystal's structure or ground state is in some doubt; see the notes after the results.", "values": {"band_gap_eV": 4.0, "gap_type": "indirect, but nearly direct", "valence_top_at": "Γ", "conduction_bottom_at": "zone-boundary point k = (1, 0, 0)", "least_direct_gap_eV": 4.03, "least_direct_gap_at": "zone-boundary point k = (1, 0, 0)", "band_gap_with_spin_orbit_eV": null, "sizes_of_the_largest_moments_within_atomic_spheres_μB": {"Ce": 0.98}}, "structure": {"cell": {"a": 13.017, "b": 7.476, "c": 7.759, "beta": 126.06}, "sites": [["Na", "2a", 0, 0, 0], ["Ce", "2d", 0, 0.5, 0.5], ["In", "4i", 0.2563, 0, 0.7897], ["Cl", "4i", 0.2509, 0, 0.355], ["Cl", "8j", 0.0646, 0.2488, 0.8117]], "relaxed_in": "r²SCAN+U (U = 1 eV on Ce)", "starting_structure": "a calculated one from the Alexandria database"}, "ground_state": {"method": "r²SCAN+U", "program": "dft", "energy_above_hull_meV_per_atom": 37, "band_gap_eV": 2.13, "magnetic_order": "ferromagnetic", "kind_of_order_is_decided_in_this_method": false}, "notes_on_the_results": {"notes": ["Both edges belong to the majority spin.", "The remaining notes are on the crystal's structure and ground state.", "The magnetic order is undecided, since the lowest states are too close to rank with confidence. The spins lie 7.5 Å or more apart and hardly couple, so they would be paramagnetic at all but the lowest temperatures."]}, "run_times": {"this_property": ["HSE06 single point with band energies (10 atoms, 3×3×3 k-mesh, bands at 5 k-points, spin-polarised): 2.3 min on 16 vCPUs (Intel Xeon)."]}}